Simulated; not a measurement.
{"formula": "In2SnSb3", "space_group": "Cc", "property": "orbital make-up of the electronic states", "method": {"name": "r²SCAN+rVV10, with Löwdin's projections of the states", "program": "our DFT code", "known_error": "In our tests on 61 crystals, our DFT code and VASP agreed within 0.05 eV on a centre and 1 point on a share nine times in ten, but another choice of orbitals often changes a share by 10 to 60% of itself, and typically moves a centre by 0.1 eV, or by 0.3 for an early metal's d and 0.7 for a metal's p."}, "notes": ["Our DFT code projects the states on free atoms' orbitals, made orthogonal by Löwdin's method, and our own script averages over energy, so counts and shares are approximate.", "A shell's centre is the mean energy of the middle 80% of its filled states, over all its element's atoms, and its marks are the means around their 10% and 90% points. Its count includes its share of the bonds, so a formally empty shell has one too.", "Energies are from the Fermi level, and states are counted down to −17 eV. A shell may have gaps between its marks, so its centre is a mean and needn't be a level. Weight in a distant band can pull a mark far out, and the centre too.", "Densities of states are of both spins, and are converged to about 5%, except beside narrow peaks and in dips. Those at the Fermi level are averaged over about 0.1 eV, so beside a steep edge they take in its tail.", "The rest of the states lies in shells that aren't named, such as most elements' outer s, or in no orbital, as between the atoms.", "These states are calculated without spin–orbit coupling, which would split In 5p, Sb 5p and Sn 5p."], "values": {"filled_shells": {"In 5s": {"electrons_per_atom": 1.2, "centre_eV": -6.57, "lower_mark_eV": -10.7, "upper_mark_eV": -3.7}, "In 5p": {"electrons_per_atom": 1.8, "centre_eV": null, "lower_mark_eV": null, "upper_mark_eV": -1.8}, "Sn 5s": {"electrons_per_atom": 1.6, "centre_eV": -7.75, "lower_mark_eV": -11.1, "upper_mark_eV": -2.2}, "Sn 5p": {"electrons_per_atom": 2.3, "centre_eV": -3.89, "lower_mark_eV": null, "upper_mark_eV": -1.7}, "Sb 5s": {"electrons_per_atom": 1.5, "centre_eV": -10.02, "lower_mark_eV": -11.3, "upper_mark_eV": -5.7}, "Sb 5p": {"electrons_per_atom": 3.4, "centre_eV": -3.33, "lower_mark_eV": -6.6, "upper_mark_eV": -1.5}}, "states_at_the_fermi_level_per_eV_per_atom": 0.33, "mean_states_per_eV_per_atom_in_ranges_from_the_fermi_level": {"−1.5 to 0 eV": 0.16, "−0.3 to 0 eV": 0.34, "0 to 0.3 eV": 0.31, "0 to 1.5 eV": 0.53}, "shares_at_the_fermi_level_percent": {"Sb 5p": 43, "Sn 5s": 15, "Sn 5p": 13, "In 5p": 12, "Sb 5s": 9, "In 5s": 5, "the rest": 4}, "states_at_the_fermi_level_per_eV_per_atom_of_its_element": {"In 5s": 0.047, "In 5p": 0.12, "Sn 5s": 0.3, "Sn 5p": 0.25, "Sb 5s": 0.06, "Sb 5p": 0.29}}, "structure": {"cell": {"a": 7.862, "b": 13.83, "c": 8.484, "beta": 111.82}, "sites": [["In", "4a", 0, 0.0761, 0], ["In", "4a", 0.0091, 0.2526, 0.5049], ["Sn", "4a", -0.0073, 0.4052, 0.9844], ["Sb", "4a", 0.3892, 0.0759, 0.1161], ["Sb", "4a", 0.3956, 0.2597, 0.6456], ["Sb", "4a", 0.3841, 0.4114, 0.1364]], "relaxed_in": "r²SCAN+rVV10", "starting_structure": "a calculated one from the Alexandria database"}, "ground_state": {"method": "r²SCAN+rVV10", "program": "our DFT code", "energy_above_hull_meV_per_atom": 107, "magnetic_order": "none"}, "notes_on_the_results": {"notes": ["Part of In 5p lies far down, among the s bands, which pull its lower mark down to −10.4 eV, and can pull its centre too, which comes out at −4.29 eV, so neither is given as a value.", "Part of Sn 5p lies far down, among the s bands, which pull its lower mark down to −9.6 eV, so that isn't given as a value.", "Within 1.5 eV of the Fermi level the density of states, per eV and atom and averaged over about 0.1 eV, is highest (0.71) at +1.25 eV. Within 1.5 eV of the Fermi level it is lowest (0.030) at −0.80 eV."]}, "run_times": {"this_property": ["Our DFT code, r²SCAN+rVV10 single point with density of states (12 atoms, 180 k-points, 900-point k-mesh for the density of states): 2.7 min on 16 vCPUs (Intel Xeon)."]}}